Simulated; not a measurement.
{"formula": "LiHSeO3", "space_group": "P2_12_12_1", "property": "refractive index and optical absorption", "method": {"name": "r²SCAN by independent particles, moved to HSE06's gap, without excitons, local fields, phonons or spin–orbit coupling", "program": "dft", "known_error": "In our tests on 54 crystals with direct gaps over 1.2 eV, it missed the refractive index measured below the gap by 3% on average, while Abbe numbers were about a quarter too high, and absorption near the edge was often only half the measured."}, "notes": ["Local fields, which are strong in a molecule or a molecular ion, would lower the index most along its bonds, and can halve the birefringence.", "Coordinates of k are in the reciprocal axes of the conventional cell.", "The remaining notes are on the crystal's structure and ground state.", "The gap in r²SCAN is typically 20 to 30% too narrow, by our tests."], "values": {"refractive_index_at_long_wavelengths": 1.69, "electronic_permittivity": 2.86, "refractive_index_at_589_nm": 1.71, "refractive_index_at_589_nm_by_polarisation": {"along a": 1.64, "along b": 1.74, "along c": 1.77}, "birefringence_at_long_wavelengths": 0.121, "birefringence_at_589_nm": 0.13, "abbe_number": 42, "onset_of_direct_absorption_at_1_per_μm_eV": 6.2, "onset_above_band_gap_eV": 0.27, "onset_of_direct_absorption_at_10_per_μm_eV": 6.24, "direct_absorption_at_589_nm_per_μm": 0, "efficiency_of_an_ideal_solar_cell_0.5_μm_thick_by_direct_absorption_percent": 0.0}, "structure": {"cell": {"a": 5.058, "b": 5.223, "c": 11.191}, "sites": [["Li", "4a", 0.0067, 0.0666, 0.1671], ["H", "4a", 0.0174, 0.0626, 0.5803], ["Se", "4a", 0.1182, 0.4845, 0.6027], ["O", "4a", 0.1424, 0.4135, 0.1929], ["O", "4a", 0.1808, 0.1437, 0.6155], ["O", "4a", 0.2366, 0.5422, 0.4658]], "relaxed_in": "r²SCAN", "starting_structure": "a calculated one from the Materials Project"}, "ground_state": {"method": "r²SCAN", "program": "dft", "energy_above_hull_meV_per_atom": 0, "magnetic_order": "none"}, "notes_on_the_results": {"notes": ["Every transition is moved up by 1.06 eV, which makes the least direct gap 6.20 eV, as in HSE06. The band gap in HSE06 is 5.92 eV, and without phonons nothing is absorbed between the two.", "The transition across r²SCAN's least direct gap, at the zone-boundary point k = (0.5, 0.5, 0), is weak: its Kane energy 2|p|²/m is 0.49 eV, as a mean over polarisations (0.22 along a, 1.2 along b and 0.00 along c). Several states lie at each end, and the Kane energy is summed over those at one end. The first transition at that point whose mean Kane energy is 1 eV or more lies 0.22 eV higher. But absorption is strong just above that gap, so the transition across the least direct gap doesn't describe the edge.", "The polarisations' onsets lie close together: their spread, from where one reaches 1 per μm to where all do, is 0.01 eV.", "Up to 13 eV, the mean ε₂, smoothed, has 6 peaks, of which the lowest in energy and the most prominent are 2.4 at 6.9 eV, 3.9 at 7.8 eV, 3.1 at 9.6 eV and 3.2 at 12.4 eV.", "The onsets share the error of HSE06's gap. In our tests on crystals other than halides to which it gave 4 to 6 eV, HSE06 missed 14 measured band gaps by 0.4 eV on average, nearly always too narrow, and 28 edges of absorption by as much, either way."]}, "run_times": {"this_property": ["HSE06 single point with band energies (24 atoms, 18 k-points, bands at 8 k-points): 32 s on 16 vCPUs (AMD EPYC).", "r²SCAN single point with independent-particle optics, 2 runs (24 atoms, 60 k-points): 32 s (1 k-point for the optics, 43 empty bands) and 7.7 min (67 empty bands) on 4 vCPUs (AMD EPYC).", "Together these used 41 vCPU-minutes."]}}